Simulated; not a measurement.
{"formula": "Y3ScCu2", "space_group": "Pmc2_1", "property": "magnetic ground state among collinear orders", "method": {"name": "r²SCAN", "program": "dft", "known_error": "On metals with no moment on V to Ni or in an f shell in our tests, it told rightly whether a magnet has a net moment or is an antiferromagnet in 4 of 7, gave moments to 7 of 18 that have no magnetic order, and made weak magnets' moments several times too large. Its competing phases and elements may have used any of our builds. Put on one zero, their energies agreed within 0.13 meV per atom in nine of ten, but about one magnetic run in fifty ended in another state."}, "notes": ["The moments are spins alone, and a site's is that within a sphere whose radius is about 0.4 of its atom's shortest bond.", "A label such as Y1 counts that element's sites, in the structure's order.", "r²SCAN can give a metal moments that are too large, or that the real one lacks, and can choose the wrong order."], "caution": "Some of these results are doubtful; see the notes after them.", "values": {"magnetic_order": "antiferromagnetic", "kind_of_order_is_decided_in_this_method": true, "net_moment_μB_per_formula_unit": 0.0, "site_moments_μB": {"Y1": [0.04, -0.04], "Y2": [0.1, -0.1], "Y3": [0.1, -0.1], "Sc": [0.25, -0.25]}, "list_of_orders": [{"order": "the ground state's order (spins opposed in none of the Sc–Sc pairs at 3.59 Å and all at 4.50 Å)", "energy_meV_per_magnetic_atom": -7.8}, {"order": "parallel spins on Sc with Y2 opposed (0.2 μB on only half of the Sc)", "energy_meV_per_magnetic_atom": -2.6}, {"order": "parallel spins", "energy_meV_per_magnetic_atom": 0}]}, "structure": {"cell": {"a": 3.596, "b": 9.483, "c": 8.544}, "sites": [["Y", "2a", 0, 0.0753, 0], ["Y", "2a", 0, 0.2873, 0.3351], ["Y", "2b", 0.5, 0.2246, 0.673], ["Sc", "2b", 0.5, 0.4335, 0.0054], ["Cu", "2a", 0, 0.44, 0.7206], ["Cu", "2b", 0.5, 0.0666, 0.2819]], "relaxed_in": "r²SCAN", "starting_structure": "a calculated one from the Alexandria database"}, "ground_state": {"method": "r²SCAN", "program": "dft", "energy_above_hull_meV_per_atom": 84}, "notes_on_the_results": {"notes": ["By their coarse meshes of k-points, the list's energies can be several meV off.", "Spins are parallel out to 3.60 Å, and opposed in all of the Sc–Sc pairs at 4.45 Å and in all at 5.72 Å. The spins form alternating (012) layers, 3.9 Å apart.", "This is the lowest state found from 14 collinear starts. The list's distances and energies, per Sc, are from rougher runs with fewer k-points, on the structure relaxed from parallel spins. With the two compared states relaxed and with the full k-points, this state lies 8.1 meV per Sc below the state whose large Sc spins are parallel. The list leaves out further states, from +3.4 up."]}}